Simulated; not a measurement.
{"formula": "HgZn2Se3", "space_group": "Cc", "property": "Seebeck coefficient against doping and temperature", "of": {"carriers": "holes"}, "method": {"name": "Boltzmann equation at a constant relaxation time, on r²SCAN's bands with spin–orbit coupling and without rVV10", "program": "The DFT code and BoltzTraP2 26.3.1", "known_error": "In our tests on 18 doped crystals with gaps under 1 eV in r²SCAN, it missed 76 measured coefficients by 24 μV/K in the median, and nine in ten by under 100."}, "notes": ["BoltzTraP2 interpolated the bands from 262 k-points that symmetry leaves distinct, and misses further points near the edges by about 1 meV.", "Each mass is that of one parabolic band with as many holes and the same conductivity or Seebeck coefficient. Those are of the holes alone, and count the undoped crystal's own among them.", "The values without an axis are for grains of all orientations side by side. In so low a symmetry the axes are the conductivity's principal ones, which are found anew at each doping and temperature.", "While one sign of carrier conducts, the coefficient depends on how the relaxation time changes with energy, and not on its length. The second set of values has scattering in proportion to the density of states, which in doped crystals missed measurements by more, nearly always falling short, and sometimes had the wrong sign.", "Doping only moves the Fermi level in the static crystal's bands, which is crude at 10²¹ per cm³. Phonon drag and polarons are left out, and whether the crystal can be so doped or so heated isn't calculated.", "The remaining notes are on the crystal's structure and ground state.", "Without spin–orbit coupling, a narrow gap in r²SCAN+rVV10 of a compound of Sb, Te, Hg or Tl can be too wide as well as too narrow.", "With spin–orbit coupling a gap in r²SCAN+rVV10 is usually too narrow, so it needn't be nearer the real one than the gap without."], "caution": "Some of these results are doubtful; see the notes after them.", "structure": {"cell": {"a": 7.094, "b": 12.335, "c": 7.073, "beta": 109.09}, "sites": [["Hg", "4a", 0, 0.0873, 0], ["Zn", "4a", 0.0025, 0.417, 0.0037], ["Zn", "4a", 0.0034, 0.2545, 0.5056], ["Se", "4a", 0.1055, 0.4184, 0.3698], ["Se", "4a", 0.1379, 0.2629, 0.8726], ["Se", "4a", 0.1405, 0.0947, 0.3961]], "relaxed_in": "r²SCAN+rVV10", "starting_structure": "a calculated one from the Alexandria database"}, "values": {"net_doping_per_cm3": [1e+18, 1e+19, 1e+20, 1e+21], "seebeck_coefficient_microvolt_per_K": {"300 K": [488, 296, 131, 49], "600 K": [601, 405, 220, 93], "900 K": [511, 472, 282, 126]}, "seebeck_coefficient_with_scattering_by_density_of_states_microvolt_per_K": {"300 K": [395, 212, 78, 17], "600 K": [504, 321, 145, 38], "900 K": [-429, 318, 198, 62]}, "seebeck_coefficient_by_axis_microvolt_per_K": {"best conducting": {"300 K": [472, 282, 127, 49], "600 K": [594, 398, 216, 91], "900 K": [523, 467, 279, 122]}, "second": {"300 K": [496, 302, 132, 50], "600 K": [604, 408, 222, 95], "900 K": [515, 475, 286, 132]}, "third": {"300 K": [505, 310, 134, 49], "600 K": [606, 410, 222, 91], "900 K": [491, 473, 283, 125]}}, "conductivity_over_relaxation_time_1e18_per_ohm_m_s": {"300 K": [0.041, 0.4, 3.8, 31], "600 K": [0.036, 0.36, 3.5, 30], "900 K": [0.039, 0.34, 3.3, 29]}, "conductivity_over_relaxation_time_by_axis_1e18_per_ohm_m_s": {"best conducting": {"300 K": [0.052, 0.5, 4.3, 34], "600 K": [0.042, 0.42, 4.0, 34], "900 K": [0.043, 0.38, 3.7, 32]}, "second": {"300 K": [0.039, 0.39, 3.7, 31], "600 K": [0.036, 0.36, 3.5, 30], "900 K": [0.039, 0.34, 3.3, 30]}, "third": {"300 K": [0.032, 0.32, 3.3, 27], "600 K": [0.031, 0.31, 3.1, 27], "900 K": [0.034, 0.29, 2.9, 25]}}, "undoped_seebeck_coefficient_microvolt_per_K": {"600 K": -517, "900 K": -338}, "undoped_seebeck_coefficient_with_scattering_by_density_of_states_microvolt_per_K": {"600 K": -658, "900 K": -428}, "undoped_seebeck_coefficient_by_axis_microvolt_per_K": {"best conducting": {"600 K": -507, "900 K": -332}, "second": {"600 K": -544, "900 K": -358}, "third": {"600 K": -499, "900 K": -324}}, "undoped_conductivity_over_relaxation_time_1e18_per_ohm_m_s": {"600 K": 0.0015, "900 K": 0.038}, "undoped_conductivity_over_relaxation_time_by_axis_1e18_per_ohm_m_s": {"best conducting": {"600 K": 0.0016, "900 K": 0.04}, "second": {"600 K": 0.0015, "900 K": 0.037}, "third": {"600 K": 0.0015, "900 K": 0.037}}, "undoped_carriers_of_each_sign_per_cm3": {"600 K": 4900000000000000.0, "900 K": 1.4e+17}, "fermi_level_below_the_valence_band_top_eV": {"300 K": [-0.07, -0.01, 0.08, 0.28], "600 K": [-0.22, -0.1, 0.04, 0.27], "900 K": [-0.39, -0.21, -0.02, 0.24]}, "conductivity_mass_in_electron_masses": {"300 K": [0.69, 0.7, 0.75, 0.92], "600 K": [0.77, 0.78, 0.8, 0.93], "900 K": [0.84, 0.84, 0.86, 0.97]}, "seebeck_mass_in_electron_masses": {"300 K": [0.96, 0.99, 1.1, 1.7], "600 K": [1.2, 1.2, 1.2, 1.6], "900 K": [1.3, 1.3, 1.4, 1.6]}, "highest_power_factor_over_relaxation_time_1e10_W_per_m_K2_s": {"300 K": 7.5, "600 K": 26, "900 K": 47}, "doping_at_that_power_factor_per_cm3": {"300 K": 1e+21, "600 K": 1e+21, "900 K": 1e+21}, "seebeck_coefficient_at_that_power_factor_microvolt_per_K": {"300 K": 49, "600 K": 93, "900 K": 126}, "with_a_coefficient_of_at_least_100_microvolt_per_K": {"highest_power_factor_over_relaxation_time_1e10_W_per_m_K2_s": {"300 K": 6.5, "600 K": 25}, "doping_at_that_power_factor_per_cm3": {"300 K": 1e+20, "600 K": 8e+20}, "seebeck_coefficient_at_that_power_factor_microvolt_per_K": {"300 K": 114, "600 K": 100}}, "gap_of_these_bands_eV": 0.8}, "ground_state": {"method": "r²SCAN+rVV10", "program": "dft", "energy_above_hull_meV_per_atom": 15, "magnetic_order": "none"}, "notes_on_the_results": {"notes": ["The undoped crystal's own electrons and holes change the coefficient by 10 μV/K or more up to 10¹⁸ per cm³ at 900 K, and the second set's often at heavier doping and lower temperature too. Those values hang on the gap, and on giving electrons and holes the same relaxation time. r²SCAN usually makes a gap too narrow. HSE06 gives these bands a gap of 1.32 eV.", "The bands have a gap of 0.80 eV, against a gap of 0.91 eV without spin–orbit coupling.", "Within 0.3 eV of their top, the valence bands have maxima at Γ (one valley) and at Γ (one valley, 0.03 eV lower).", "The undoped values hang on the gap, and the coefficient above all on the assumption that electrons and holes have the same relaxation time. At 600 K they hold only for a perfect crystal, since a real one's defects can outnumber so few carriers. At 300 K the gap is too wide for the sums to give them.", "The highest power factor is sought among the dopings of 10¹⁷ to 10²¹ per cm³ that give the coefficient the carriers' own sign, and leave the Fermi level within 0.5 eV of the gap. At 300, 600 and 900 K it is still rising at one of those limits. At 300 and 600 K its coefficient is under 100 μV/K in size, so the carriers' own conduction of heat would leave a poor thermoelectric."]}, "run_times": {"this_property": ["r²SCAN single point, 2 runs (12 atoms): 14 s (36 k-points) and 34 s (135 k-points) on 4 vCPUs (AMD EPYC).", "r²SCAN single point with band energies (12 atoms, 100 k-points, bands at 150 k-points): 22 s on 16 vCPUs (AMD EPYC).", "r²SCAN single point with band energies (12 atoms, 100 k-points, bands at 5 k-points): 26 s on 4 vCPUs (AMD EPYC).", "r²SCAN+SOC single point with band energies, 4 runs (12 atoms, 4×4×4 k-mesh): from 40 s (bands at 33 k-points) to 94 s (bands at 118 k-points) on 16 vCPUs (AMD EPYC), summing to 4.5 min.", "BoltzTraP2, band interpolation and Boltzmann transport (12 atoms, 12 bands, 262 irreducible k-points): 13 s on 4 vCPUs (AMD EPYC).", "BoltzTraP2, band interpolation and search for valleys (12 atoms, 12 bands, 262 irreducible k-points): 11 s on 4 vCPUs (AMD EPYC).", "Together these used 84 vCPU-minutes."]}}